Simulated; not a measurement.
{"formula": "Fe2TeO6", "space_group": "P4_2/mnm", "property": "core-level shift in X-ray photoemission", "of": {"line": "O 1s", "reference": "IrO₂, in space group 136"}, "method": {"name": "r²SCAN without a U or spin–orbit coupling, with a core electron taken out of one atom in a supercell of 72 atoms, and the valence electrons relaxed (ΔSCF). Our own script subtracts the reference crystal's result", "program": "VASP 6.6.1, with our DFT code and pydefect 0.10.1 for a charged supercell's images", "known_error": "Our only tests on magnets were ten lines of Fe, Co, Ni, NiO, Co₃Sn₂S₂, CuBi₂O₄ and VN (to which r²SCAN gives moments), of which divalent Cu's lay 1.5 eV below the measured one, and the others from 0.7 below to 0.4 above, while in ionic oxides without moments most lines were about 1 eV too high."}, "notes": ["The spins were started in the crystal's antiferromagnetic order, but without its U. The reference, IrO₂, is calculated with no moments allowed, so any shift includes what the moments themselves do.", "The hole leaves the supercell charged. The screening part includes a correction of +0.34 eV for its periodic images, with the electrons' permittivity of 6.4 to 7.2 that our DFT code gives in PBEsol+U.", "Counted from the valence band's top, as the known error's measurements of such crystals are too, a shift tells as much of that top as of the atom's charge. Counted from the Fermi level, as most spectra are, the line would lie higher by up to that top's real distance from the conduction band. The top is r²SCAN's, whose error differs between kinds of state, so a small shift between two crystals with unlike tops may be the functional's.", "The sites of O are numbered as the structure lists them, and a value without a site is the mean over its atoms.", "A positive shift is a higher binding energy than the reference's. The initial-state part is from the level's depth in the ground state, and the screening part is positive where the hole is screened less well than in the reference. Satellites, vibrations and surfaces are left out.", "The level's depth is from the crystal's own cell, and the screening part from two runs of the supercell with the same settings, with the hole and without. There the hole's atom is a species of its own, and the others may have softer PAW files.", "The reference was calculated at its measured structure.", "The remaining notes are on the crystal's structure and ground state.", "In our tests on oxides, the gap in r²SCAN with a U missed measured ones by 0.5 eV on average, and was about as often too wide as too narrow.", "r²SCAN+U can choose the wrong magnetic order, or give one to a crystal that really has none."], "structure": {"cell": {"a": 4.618, "c": 9.126}, "sites": [["Fe", "4e", 0, 0, 0.3348], ["Te", "2a", 0, 0, 0], ["O", "4f", 0.2961, 0.2961, 0], ["O", "8j", 0.3077, 0.3077, 0.3396]], "relaxed_in": "r²SCAN+U (U = 2.5 eV on Fe)", "starting_structure": "a measured one from the Crystallography Open Database"}, "values": {"binding_energy_from_the_valence_band_top_eV": 528.62, "binding_energy_shift_eV": -1.38, "initial_state_part_eV": -2.47, "screening_part_eV": 1.1, "binding_energy_from_the_valence_band_top_by_site_eV": {"O1": 528.59, "O2": 528.64}, "binding_energy_shift_by_site_eV": {"O1": -1.41, "O2": -1.36}, "initial_state_part_by_site_eV": {"O1": -2.51, "O2": -2.45}, "screening_part_by_site_eV": {"O1": 1.1, "O2": 1.09}, "counted_from": "the valence band's top", "reference_counted_from": "the Fermi level"}, "ground_state": {"method": "r²SCAN+U", "program": "our DFT code", "energy_above_hull_meV_per_atom": 0, "magnetic_order": "antiferromagnetic"}, "run_times": {"this_property": ["Our DFT code, PBEsol+U DFPT permittivity and Born charges with their ground state (18 atoms, 100 k-points, 400-point k-mesh for the field's response in a reduced basis, spin-polarised): 2.0 min on 16 vCPUs (AMD EPYC).", "pydefect, image-charge correction: 2 s on 4 vCPUs (AMD EPYC).", "Its runs, timed or not, include those on its reference."]}}